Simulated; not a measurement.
{"material": "amorphous SiO₂/largely crystalline HfO₂ with an oxide layer of 75% Lu and 25% P", "family": "dipole layers between amorphous silica and largely crystalline hafnia", "design": {"dopant": "Lu", "codopant": "P", "share": 25}, "added_cations_1e14_per_cm2": {"Lu": 5.44, "P": 1.81}, "method": "Learned potentials made this structure. NEP89 quenched the two films, and PET-MAD relaxed them, and then, with every mass set to 25 u, melted the middle of the stack at 5000 K, held it at 3200 K for 4.5 ps, cooled it to 1400 K in 9 ps and then to 100 K, and relaxed it. r²SCAN at 500 eV (PAW, Γ point, dipole correction) then relaxed it for up to 12 steps, towards 0.12 eV/Å. Atoms tagged 0 stayed where the potentials put them, and those tagged 2 moved as one body. The undoped stacks' and crystalline oxides' values were calculated beforehand in the DFT code, with the same PAW files. A threshold shift is the vacuum step of a blank, which is the same stack with a layer of HfO₂, less this stack's. In trials with P alone, no chain of bonds joined the silica to the hafnia in 3 of 16 cells. The shift of such a cell is that of two separate faces with the oxide between them, and not of a bonded gate stack.", "check_against_measurements": "This method missed its check: for six elements, differences between mean shifts were 0.32 V off, where 0.25 was allowed and predicting no change gives 0.44. That supports a large change's direction, and not its size. The other quantities are unchecked. No measured shift was compared for Lu. No measured shift was compared for P.", "limits": "There is no silicon channel, gate metal or fixed charge, and the layer was put at the interface by hand. The potentials have no explicit long-range electrostatics. PET-MAD's energies favour large dipoles more than r²SCAN's do, so it probably exaggerates differences between layers. The slab's free faces can set its gap. The melt's height is fixed by an assumed volume for each oxide, which the added thickness mostly repeats.", "note": "This is one small glass. Its step scatters from glass to glass by 0.6 to 1.2 V, depending on the layer, so only the mean of many is a prediction. A state's shares are as the DFT code divides it among the atoms, and another division would give other shares.", "zero_of_the_shifts": "The blank only adds HfO₂ to HfO₂, which should shift nothing, yet its vacuum step lies 0.26 ± 0.05 V from that of the stack with no layer, for an unknown cause. So the zero of these shifts is unsure by about that much, and those from the blank were mostly more negative than the measured ones.", "threshold_shift_of_all_cells_V": {"mean": -0.301, "standard_error": 0.088, "cells": 125, "mean_from_the_stack_with_no_layer": -0.046}, "r2SCAN": {"vacuum_step_hafnia_less_silica_eV": -1.752, "slab_gap_eV": 4.046, "highest_filled_state_shares": {"O": 0.84, "Si": 0.02, "Hf": 0.01, "Lu": 0.13, "P": 0.0}, "lowest_empty_state_shares": {"O": 0.39, "Si": 0.0, "Hf": 0.61, "Lu": 0.0, "P": 0.0}, "threshold_shift_V": 0.357, "largest_force_left_eV_per_angstrom": 0.075, "dopants": {"Lu": {"effective_coordination_number": 5.28, "oxygen_bond_angstrom": 2.201, "share_of_its_oxygens_on_Si": 0.12, "share_of_its_oxygens_on_Hf": 0.62}, "P": {"effective_coordination_number": 3.96, "oxygen_bond_angstrom": 1.546, "share_of_its_oxygens_on_Si": 0.12, "share_of_its_oxygens_on_Hf": 0.25}}, "Si_O_Si_bridges": 46, "oxygens_on_one_Si": 4, "O_O_bonds": 0}, "structure_from_the_learned_potentials": {"cell_angstrom": [10.5, 10.5, 29.0], "elements": "O O Si O Si O O O O O Si Si O O O O O O O Si O O Si O O O O O Si O O O O Si O Si O Si O O Si O O O Si O O O Si O Si Si Si Si Si O O O O O O O O O Si Si Si Si O Si O Si O O O Hf O O O O O O O Hf Hf O O O O O Hf Hf O O O O O O Hf Hf O O Hf O Hf O O Hf Hf O Hf Hf O O Hf O Hf O O Hf O O O O O O Hf O Hf O O Hf O O O Hf O Hf Hf O O Hf Hf O O Lu O O Lu Lu O Lu O O O O Lu O O O P O O P Lu O", "tags": "1110110010000111110001001100101010111010100110110100000000110000011111112122121211122221112122111121111112211221122212222121222211221112112221121111111111111111111111", "positions_angstrom": [[1.987, 3.623, 11.74], [10.19, 4.672, 9.273], [2.325, 0.309, 9.241], [2.556, 7.418, 8.48], [2.669, 2.185, 11.469], [6.919, 4.212, 14.555], [2.048, 0.667, 7.653], [3.734, 3.728, 5.72], [1.384, 9.56, 9.639], [0.396, 8.59, 7.436], [4.088, 7.032, 8.13], [5.14, 9.681, 6.601], [4.251, 5.845, 7.043], [0.113, 1.362, 12.877], [5.252, 0.227, 11.781], [7.847, 4.449, 12.242], [0.124, 7.333, 9.565], [0.674, 5.764, 11.458], [7.866, 5.01, 7.331], [4.957, 4.532, 6.404], [5.914, 10.472, 7.803], [8.238, 10.487, 9.047], [1.022, 4.642, 8.294], [4.654, 8.32, 7.34], [6.507, 1.741, 10.168], [6.211, 9.04, 9.935], [7.579, 8.41, 7.632], [7.849, 2.363, 8.07], [7.205, 3.327, 13.246], [9.134, 9.117, 5.559], [8.205, 2.086, 13.358], [1.551, 3.405, 7.382], [7.054, 4.377, 9.691], [1.189, 8.236, 8.784], [2.853, 1.415, 12.84], [10.101, 6.001, 10.26], [4.326, 8.257, 11.451], [7.139, 3.821, 8.15], [3.384, 5.862, 11.557], [9.204, 5.132, 5.188], [2.08, 5.052, 11.047], [6.347, 9.361, 5.526], [3.873, 10.435, 5.928], [2.192, 4.938, 9.4], [4.878, 9.592, 10.699], [7.524, 7.031, 5.444], [6.056, 6.116, 11.588], [1.871, 1.506, 10.205], [2.306, 0.413, 6.07], [3.822, 10.242, 9.627], [7.704, 5.474, 5.782], [7.001, 9.549, 8.626], [0.225, 5.644, 5.575], [2.143, 3.384, 5.84], [7.676, 8.526, 6.006], [5.615, 3.677, 7.621], [6.231, 4.824, 5.376], [2.024, 1.841, 5.336], [4.861, 6.598, 9.446], [8.974, 1.67, 10.804], [0.423, 7.21, 5.119], [0.58, 5.734, 7.169], [1.295, 9.807, 5.404], [1.266, 4.502, 5.011], [0.193, 8.676, 5.844], [4.648, 6.717, 11.044], [7.33, 5.302, 10.97], [7.964, 1.502, 9.528], [8.58, 6.294, 10.701], [9.144, 1.182, 12.378], [4.123, 2.475, 10.772], [5.439, 1.794, 11.373], [9.225, 6.888, 22.154], [4.007, 0.279, 20.335], [7.475, 9.641, 23.928], [5.728, 8.352, 23.548], [2.305, 0.384, 18.364], [2.229, 4.368, 21.965], [1.52, 6.254, 14.344], [3.979, 1.958, 23.987], [7.301, 6.276, 16.337], [1.255, 9.844, 14.764], [5.816, 5.57, 18.352], [9.231, 3.109, 23.552], [0.477, 0.524, 22.454], [5.733, 4.36, 21.968], [0.481, 1.958, 23.982], [3.651, 8.16, 16.046], [0.629, 8.249, 19.612], [9.122, 0.213, 18.215], [9.226, 8.353, 23.547], [9.235, 9.352, 19.759], [3.972, 9.642, 23.922], [7.476, 7.2, 23.975], [9.331, 2.735, 18.665], [9.143, 8.132, 17.969], [4.059, 5.515, 20.382], [3.578, 2.304, 16.65], [7.477, 5.769, 22.448], [0.452, 1.48, 18.348], [7.533, 0.281, 20.317], [3.803, 8.358, 19.482], [5.695, 9.369, 19.736], [7.389, 3.02, 20.232], [4.064, 1.519, 18.36], [3.974, 7.202, 23.974], [3.977, 4.398, 23.92], [0.324, 6.735, 18.164], [2.369, 4.52, 19.879], [0.472, 9.644, 23.919], [3.975, 5.771, 22.448], [7.454, 6.906, 18.365], [7.458, 5.572, 20.279], [7.481, 1.956, 23.989], [3.978, 0.524, 22.46], [0.479, 4.399, 23.916], [2.024, 8.099, 15.113], [5.731, 9.611, 21.97], [2.228, 6.891, 22.15], [5.731, 3.106, 23.555], [2.23, 1.638, 22.166], [0.409, 0.33, 20.237], [5.727, 6.885, 22.158], [0.445, 5.3, 20.264], [2.224, 9.614, 21.964], [9.229, 4.363, 21.965], [2.23, 3.11, 23.55], [5.73, 1.635, 22.173], [7.533, 1.61, 18.796], [7.528, 8.277, 20.01], [9.228, 1.639, 22.168], [7.478, 0.521, 22.461], [6.142, 2.952, 18.015], [9.153, 5.596, 18.362], [1.563, 3.165, 18.57], [2.226, 8.354, 23.544], [2.256, 5.865, 18.352], [5.722, 4.231, 19.836], [0.476, 5.773, 22.443], [7.482, 4.397, 23.923], [9.221, 9.614, 21.968], [9.069, 4.321, 19.893], [2.273, 9.547, 19.883], [0.477, 7.203, 23.97], [0.349, 1.193, 16.438], [1.45, 1.441, 14.376], [7.162, 8.234, 13.556], [3.974, 3.108, 19.604], [5.989, 4.482, 16.45], [2.45, 4.08, 16.692], [1.345, 3.77, 14.8], [4.158, 7.022, 17.706], [5.943, 8.211, 18.082], [8.154, 10.149, 15.08], [9.738, 5.156, 14.263], [0.9, 8.027, 16.72], [7.964, 6.32, 14.367], [5.787, 0.42, 18.391], [8.645, 10.079, 12.612], [5.848, 2.719, 12.627], [0.599, 5.139, 14.889], [4.096, 5.255, 16.332], [0.528, 5.342, 16.442], [8.295, 9.197, 13.884], [9.929, 9.679, 16.216], [9.433, 8.212, 14.37]]}, "structure_after_r2SCAN": {"cell_angstrom": [10.5, 10.5, 29.0], "elements": "O O Si O Si O O O O O Si Si O O O O O O O Si O O Si O O O O O Si O O O O Si O Si O Si O O Si O O O Si O O O Si O Si Si Si Si Si O O O O O O O O O Si Si Si Si O Si O Si O O O Hf O O O O O O O Hf Hf O O O O O Hf Hf O O O O O O Hf Hf O O Hf O Hf O O Hf Hf O Hf Hf O O Hf O Hf O O Hf O O O O O O Hf O Hf O O Hf O O O Hf O Hf Hf O O Hf Hf O O Lu O O Lu Lu O Lu O O O O Lu O O O P O O P Lu O", "tags": "1110110010000111110001001100101010111010100110110100000000110000011111112122121211122221112122111121111112211221122212222121222211221112112221121111111111111111111111", "positions_angstrom": [[2.076, 3.623, 11.713], [10.192, 4.66, 9.272], [2.349, 0.293, 9.23], [2.556, 7.418, 8.48], [2.783, 2.213, 11.379], [7.237, 4.071, 14.547], [2.048, 0.667, 7.653], [3.734, 3.728, 5.72], [1.391, 9.562, 9.642], [0.396, 8.59, 7.436], [4.088, 7.032, 8.13], [5.14, 9.681, 6.601], [4.251, 5.845, 7.043], [0.235, 1.356, 12.801], [5.295, 0.234, 11.773], [7.923, 4.417, 12.199], [0.137, 7.323, 9.565], [0.692, 5.74, 11.447], [7.866, 5.01, 7.331], [4.957, 4.532, 6.404], [5.914, 10.472, 7.803], [8.256, 10.472, 9.002], [1.022, 4.642, 8.294], [4.654, 8.32, 7.34], [6.648, 1.741, 10.248], [6.235, 9.04, 9.942], [7.579, 8.41, 7.632], [7.849, 2.363, 8.07], [7.328, 3.244, 13.179], [9.134, 9.117, 5.559], [8.266, 1.958, 13.178], [1.551, 3.405, 7.382], [7.055, 4.381, 9.685], [1.189, 8.236, 8.784], [3.028, 1.408, 12.722], [10.115, 5.991, 10.254], [4.382, 8.256, 11.489], [7.139, 3.821, 8.15], [3.402, 5.886, 11.532], [9.204, 5.132, 5.188], [2.109, 5.057, 11.028], [6.347, 9.361, 5.526], [3.873, 10.435, 5.928], [2.2, 4.943, 9.386], [4.905, 9.592, 10.708], [7.524, 7.031, 5.444], [6.079, 6.087, 11.589], [1.946, 1.533, 10.155], [2.306, 0.413, 6.07], [3.836, 10.21, 9.634], [7.704, 5.474, 5.782], [7.001, 9.549, 8.626], [0.225, 5.644, 5.575], [2.143, 3.384, 5.84], [7.676, 8.526, 6.006], [5.615, 3.677, 7.621], [6.231, 4.824, 5.376], [2.024, 1.841, 5.336], [4.883, 6.627, 9.444], [9.151, 1.613, 10.694], [0.423, 7.21, 5.119], [0.58, 5.734, 7.169], [1.295, 9.807, 5.404], [1.266, 4.502, 5.011], [0.193, 8.676, 5.844], [4.685, 6.72, 11.043], [7.356, 5.293, 10.959], [8.045, 1.487, 9.499], [8.598, 6.296, 10.706], [9.291, 1.098, 12.257], [4.239, 2.505, 10.692], [5.507, 1.801, 11.378], [9.771, 6.867, 22.056], [4.553, 0.267, 20.246], [8.022, 9.62, 23.83], [6.274, 8.331, 23.45], [2.904, 0.446, 18.24], [2.776, 4.347, 21.866], [1.853, 6.234, 14.22], [4.525, 1.937, 23.888], [7.716, 6.174, 16.255], [1.54, 9.808, 14.59], [6.233, 5.546, 18.249], [9.778, 3.088, 23.454], [1.023, 0.503, 22.355], [6.279, 4.339, 21.869], [1.027, 1.937, 23.883], [4.04, 8.263, 15.838], [1.166, 8.28, 19.458], [9.655, 0.194, 18.129], [9.772, 8.332, 23.448], [9.749, 9.314, 19.65], [4.519, 9.621, 23.824], [8.023, 7.179, 23.876], [9.914, 2.715, 18.635], [9.626, 8.11, 17.846], [4.586, 5.512, 20.296], [4.406, 2.618, 16.632], [8.023, 5.748, 22.35], [1.015, 1.472, 18.249], [8.091, 0.255, 20.238], [4.315, 8.377, 19.318], [6.218, 9.345, 19.611], [7.959, 3.015, 20.191], [4.664, 1.59, 18.286], [4.52, 7.181, 23.876], [4.523, 4.376, 23.822], [0.833, 6.743, 18.025], [2.913, 4.532, 19.763], [1.019, 9.622, 23.82], [4.522, 5.75, 22.35], [7.928, 6.844, 18.22], [7.97, 5.56, 20.166], [8.027, 1.935, 23.891], [4.524, 0.503, 22.362], [1.025, 4.378, 23.817], [2.418, 8.113, 14.906], [6.277, 9.59, 21.871], [2.774, 6.869, 22.052], [6.278, 3.085, 23.456], [2.776, 1.617, 22.068], [0.975, 0.339, 20.125], [6.273, 6.863, 22.06], [0.991, 5.282, 20.17], [2.771, 9.593, 21.866], [9.776, 4.342, 21.866], [2.776, 3.089, 23.452], [6.276, 1.614, 22.074], [8.107, 1.605, 18.769], [8.036, 8.255, 19.884], [9.774, 1.618, 22.07], [8.025, 0.5, 22.363], [6.678, 2.924, 18.047], [9.674, 5.598, 18.28], [2.148, 3.16, 18.42], [2.772, 8.333, 23.445], [2.782, 5.869, 18.208], [6.261, 4.231, 19.766], [1.022, 5.752, 22.344], [8.028, 4.376, 23.824], [9.767, 9.592, 21.869], [9.61, 4.326, 19.801], [2.821, 9.589, 19.767], [1.024, 7.182, 23.872], [0.832, 1.144, 16.356], [1.628, 1.426, 14.24], [7.419, 8.178, 13.567], [4.51, 3.086, 19.611], [6.258, 4.323, 16.398], [2.931, 4.156, 16.541], [1.718, 3.753, 14.713], [4.653, 7.108, 17.468], [6.464, 8.209, 17.936], [8.533, 10.099, 14.997], [10.076, 5.09, 14.231], [1.34, 8.004, 16.545], [8.262, 6.221, 14.269], [6.34, 0.423, 18.322], [8.868, 9.981, 12.509], [5.895, 2.733, 12.644], [0.96, 5.12, 14.802], [4.519, 5.392, 16.105], [0.952, 5.343, 16.35], [8.589, 9.117, 13.816], [10.319, 9.617, 16.122], [9.734, 8.126, 14.246]]}, "run_times": ["melt and quench of 2 cells with the learned potential PET-MAD, 64 runs (166 atoms): 4,031 to 7,036 s each on 4 vCPUs (AMD EPYC).", "r²SCAN relaxation, 126 runs (166 atoms): 109 to 1,159 s each on 16 vCPUs (AMD EPYC, Intel Xeon).", "HSE06 single point, 4 runs (166 atoms): 487 to 1,197 s each on 16 vCPUs (AMD EPYC, Intel Xeon)."]}